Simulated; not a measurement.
{"formula": "RhAu3Sn6", "space_group": "P2_1/c", "property": "Bader charges", "method": {"name": "r²SCAN, with Bader's analysis of the density", "program": "our DFT code", "known_error": "In our tests on over 100 crystals, our DFT code's and VASP's mean charges of an element differed by 0.01 e in the median, and by about 0.3 e at most, in perchlorates, where our DFT code's match a calculation with all the electrons."}, "notes": ["Sites are numbered by element in the order of the structure's list, and are given only where an element's atoms differ by 0.05 e or more.", "A Bader charge is not an oxidation state: in a salt it's usually smaller, and in an alloy it also counts how the atoms share the space.", "Our own script averages the atoms' charges, and gives any maximum of the density on a bond between two like atoms of a non-metal or metalloid to those atoms.", "Electrons between the atoms, as in an electride, count as an atom's unless the density has a maximum there.", "The values leave out spin–orbit coupling."], "values": {"mean_charges_e": {"Rh": -0.76, "Au": -0.81, "Sn": 0.53}, "charges_of_unlike_sites_e": {"Au1": -0.85, "Au2": -0.8, "Sn1": 0.57, "Sn2": 0.45, "Sn3": 0.58}, "mean_basin_volumes_Å3": {"Rh": 19.6, "Au": 24.6, "Sn": 22.5}}, "structure": {"cell": {"a": 7.047, "b": 6.653, "c": 11.754, "beta": 123.97}, "sites": [["Rh", "2a", 0, 0, 0], ["Au", "2d", 0.5, 0, 0.5], ["Au", "4e", 0.189, 0.1776, 0.7091], ["Sn", "4e", 0.0828, 0.1633, 0.415], ["Sn", "4e", 0.2577, 0.6229, 0.4086], ["Sn", "4e", 0.3973, 0.5518, 0.7376]], "relaxed_in": "r²SCAN", "starting_structure": "a calculated one from the Alexandria database"}, "ground_state": {"method": "r²SCAN", "program": "our DFT code", "energy_above_hull_meV_per_atom": 56, "magnetic_order": "none"}, "run_times": {"this_property": ["Our DFT code, r²SCAN single point with Bader charges (20 atoms, 200 k-points): 52 s on 16 vCPUs (Intel Xeon)."]}}